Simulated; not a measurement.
{"formula": "Ag2MgGeSe4", "space_group": "I-4", "property": "lattice thermal conductivity", "of": {"temperature_K": 300}, "method": {"name": "the phonons' Boltzmann equation with three-phonon, four-phonon and isotope scattering, and wave-like tunnelling between branches, on forces from r²SCAN+rVV10", "program": "The DFT code, phono3py 4.13 and FourPhonon 1.3, with our own scripts for the force constants", "known_error": "In our test of r²SCAN near 300 K on 7 crystals with such strongly damped phonons, it was typically a factor of 1.4 from the measured value, and mostly too low."}, "notes": ["The crystal is taken as perfectly ordered, and any mixing of its elements on one kind of site, as in a solid solution, would usually lower the conductivity, and greatly if their masses differ widely.", "The conductivity is a mean over directions, for the perfect lattice as it is at 0 K, whether or not that survives to this temperature.", "The force constants were fitted to the forces in 178 randomly displaced supercells, with Born charges found by perturbation theory with r²SCAN.", "The strongest bonds set the cubic forces' share, which says little of a loosely held atom.", "The carriers' medians are weighted by the heat that each mode carries, and that of the free path needn't be the product of the other two. These medians follow whichever modes still carry the heat, so more scattering can raise them.", "Branches are counted from the lowest at each wavevector.", "The phonons' mesh has 1,210 wavevectors, and a listed mode's share of the heat is that of all its equivalent wavevectors together. The modes nearest Γ also stand for the longer waves that the mesh misses, so their shares, and those of the lowest frequencies, depend on the mesh. The four-phonon rates are sampled at random, so the lifetime and share of a mode that is scattered mostly that way can be far off.", "Tunnelling between branches is in the conductivity, and is left out of the shares of the heat and of the medians.", "The grains' walls are taken to scatter every phonon. The values by axis within one grain have the bulk crystal's tunnelling.", "An element's sites are numbered in the order in which the structure lists them.", "Wavevectors q are in the reciprocal axes of the conventional cell.", "The remaining notes are on the crystal's structure and ground state.", "r²SCAN+rVV10 puts Cu's and Ag's filled d levels too high, so such a compound's gap is typically 0.6 to 1.1 eV too narrow, and can close."], "caution": "Some of these results are doubtful; see the notes after them.", "structure": {"cell": {"a": 5.997, "c": 11.311}, "sites": [["Ag", "2a", 0, 0, 0], ["Ag", "2c", 0, 0.5, 0.25], ["Mg", "2b", 0, 0, 0.5], ["Ge", "2d", 0, 0.5, 0.75], ["Se", "8g", 0.2252, 0.2665, 0.63]], "relaxed_in": "r²SCAN+rVV10", "starting_structure": "a calculated one from the Alexandria database"}, "values": {"conductivity_W_per_m_K": 0.42, "conductivity_by_axis_W_per_m_K": {"a": 0.43, "b": 0.43, "c": 0.39}, "isotopically_pure_conductivity_W_per_m_K": 0.42, "conductivity_in_100_nm_grains_W_per_m_K": 0.39, "conductivity_by_axis_within_one_100_nm_grain_W_per_m_K": {"a": 0.41, "b": 0.41, "c": 0.36}, "frequency_below_which_heat_is_carried_in_100_nm_grains_cm-1": {"50%": 36, "90%": 105}, "percent_of_heat_by_the_lowest_three_branches_in_100_nm_grains": 30, "lattice_thermal_diffusivity_mm2_per_s": 0.27, "isochoric_heat_capacity_MJ_per_m3_K": 1.54, "heat_carriers": {"median_free_path_nm": 2.3, "median_speed_km_per_s": 1.2, "median_lifetime_ps": 2.0, "percent_of_heat_capacity_that_carries_half_the_heat": 2.9}, "frequency_below_which_heat_is_carried_cm-1": {"50%": 34, "90%": 103}, "percent_of_heat_by_frequency_cm-1": {"0 to 20": 18, "20 to 40": 42, "40 to 60": 13, "60 to 80": 6, "80 to 100": 10, "100 to 120": 4, "120 to 140": 2, "over 140": 5}, "percent_of_heat_by_branch": {"1": 8, "2": 11, "3": 9, "4": 11, "5": 28, "6": 5, "7 to 24": 27}, "modes_that_carry_the_most_heat": [{"branch": 5, "at": "q = (0, 0, 1/5)", "equivalent_wavevectors": 2, "frequency_cm-1": 20, "speed_km_per_s": 3.2, "lifetime_ps": 19, "percent_of_heat": 5.4}, {"branch": 5, "at": "q = (1/11, 0, 0)", "equivalent_wavevectors": 4, "frequency_cm-1": 19, "speed_km_per_s": 3.2, "lifetime_ps": 9.6, "percent_of_heat": 4.4}, {"branch": 5, "at": "q = (1/11, 0, 1/5)", "equivalent_wavevectors": 8, "frequency_cm-1": 29, "speed_km_per_s": 3.1, "lifetime_ps": 5.2, "percent_of_heat": 4.3}, {"branch": 5, "at": "q = (1/11, 1/11, 0)", "equivalent_wavevectors": 4, "frequency_cm-1": 27, "speed_km_per_s": 3.6, "lifetime_ps": 6.5, "percent_of_heat": 3.4}, {"branch": 2, "at": "q = (1/11, 0, 0)", "equivalent_wavevectors": 4, "frequency_cm-1": 9, "speed_km_per_s": 1.8, "lifetime_ps": 15, "percent_of_heat": 2.1}, {"branch": 5, "at": "q = (1/11, 1/11, 1/5)", "equivalent_wavevectors": 8, "frequency_cm-1": 36, "speed_km_per_s": 3.1, "lifetime_ps": 2.5, "percent_of_heat": 1.7}, {"branch": 2, "at": "q = (1/11, 1/11, 1/5)", "equivalent_wavevectors": 8, "frequency_cm-1": 13, "speed_km_per_s": 1.4, "lifetime_ps": 8.8, "percent_of_heat": 1.2}, {"branch": 1, "at": "q = (1/11, 1/11, 0)", "equivalent_wavevectors": 4, "frequency_cm-1": 9, "speed_km_per_s": 1.2, "lifetime_ps": 21, "percent_of_heat": 1.1}], "heat_capacity_weighted_anharmonic_linewidth_percent_of_frequency": 7.7, "cubic_forces_at_classical_thermal_displacements_percent_of_harmonic": 23, "four_phonon_percent_of_heat_carrying_phonons_scattering": 31, "tunnelling_percent_of_conductivity": 35}, "ground_state": {"method": "r²SCAN+rVV10", "program": "dft", "energy_above_hull_meV_per_atom": 29, "magnetic_order": "none"}, "notes_on_the_results": {"notes": ["The conductivity would be 42% higher without four-phonon scattering, and 2% lower in the relaxation-time approximation.", "Our own correction for the longest sound waves, which phono3py's mesh samples poorly, gives 7% of the conductivity.", "Tunnelling isn't calculated again for the mean values without four-phonon scattering, with one isotope of each element and in grains, but is held at 0.15 W/(m K).", "By the fitted force constants, the lowest optical mode at Γ is 14 cm⁻¹, moving the atoms mostly perpendicular to c, with 64% of its kinetic energy on Ag (34% on Ag2 and 30% on Ag1) and 33% on Se; and the lowest mode of the waves that double the cell, at the zone-boundary point q = (0, 0, 1), is 21 cm⁻¹, moving the atoms mostly perpendicular to c, with 67% of its kinetic energy on Ag (42% on Ag2 and 25% on Ag1) and 32% on Se. Under 40 cm⁻¹ the fit can be off by tens of cm⁻¹, and can hide a weak instability.", "At 300 K its phonons are strongly damped. Heat then also shifts their frequencies, which is left out, and can change the value by a third or more.", "A separate calculation of its harmonic spectrum, by frozen waves, found no imaginary mode at its own wavevectors."]}, "run_times": {"this_property": ["Drawing of randomly displaced supercells: 1 s on 4 vCPUs (AMD EPYC).", "r²SCAN+rVV10 single point, 144 runs: from 7 s (32 atoms, 9 k-points) to 41 s (40 atoms, 16 k-points) on 16 vCPUs, summing to 32 min.", "r²SCAN+rVV10 single point, 38 runs (24 atoms): from 19 s (9 k-points) to 27 s (12 k-points) on 4 vCPUs (AMD EPYC), summing to 15 min.", "r²SCAN DFPT permittivity and Born charges with their ground state (8 atoms, 128 k-points, 432-point k-mesh for the density and further k-points of its own for the field's response): 7.6 min on 4 vCPUs (Intel Xeon).", "phono3py and FourPhonon, phonon Boltzmann transport with three-phonon scattering and randomly sampled four-phonon processes, after a fit of force constants to given forces (8 atoms, 1,210 three-phonon q-points): 2.4 min on 16 vCPUs (AMD EPYC).", "Together these used 11 vCPU-hours."]}}